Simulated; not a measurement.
{"material": "amorphous Si₄₆Al₂₅Ti₂₀B₉ oxide", "family": "silicate glasses and oxynitrides", "design": {"base": "Si", "second": "Ti", "second_percent": 20, "third": "B", "third_percent": 9, "fourth": "Al", "fourth_percent": 25, "nitrogen": 0}, "nominal_atomic_percent": {"Al": 8.83, "B": 3.18, "O": 64.66, "Si": 16.25, "Ti": 7.07}, "method": "One cell of this glass, which learned potentials quenched from the melt and DFT then relaxed. One cell's values scatter about the glass's. Springs kept the hot anions from pairing. So fast a quench leaves more disorder than a real glass has, and the composition may really crystallise or unmix. VASP then calculated the cells in r²SCAN+rVV10 at one k-point, without spin. A cell counts as relaxed if no force is over 0.15 eV/Å. A learned potential proposes how the ions follow a strain or a field, and directions in which it slides are pinned. That can leave one cell's modulus a fifth too high. The moduli are Voigt's averages, an upper bound. Neighbours are counted within 1.32 times the cation's usual distance to its three nearest anions, and their means are over the cations. The mean bond length averages each kind of bond's median. The formation energy is from the elements' crystals and molecules, whose runs had their own cutoff and k-meshes, with no correction. The electrons' responses are plain r²SCAN's. The spectrum is of independent electrons on a finer mesh, with the empty bands raised by HSE06's shift. Tauc's line is fitted where α is 30,000 to 200,000 per cm, and no gap is given where it ends well below the cells' lowest transitions. The index is at 633 nm, from ε∞ in a finite field, with that spectrum's dispersion.", "check_against_measurements": {"summary": "Against measurements on dense films and bulk glasses of oxides and oxynitrides, this method's mean error, and its root-mean-square error in a change, were: density 1% low and 5% (45 cases); Young's modulus 18% low and 21% (29 cases); index 1% high and 3% (34 cases); dielectric constant κ 3% low and 37% (76 cases); Tauc gap 13% low and 23% (31 cases, and 1 with no value). Over amorphous materials of all sorts, they were 1% high and 2% for 50 bond lengths, and 1% high and 13% for 53 coordination numbers. No formation energy or thermal conductivity was compared.", "properties": {"density": {"bar": "met", "least_change_taken_as_resolved": "12%"}, "Young's modulus": {"bar": "missed, with an error in a change of 21% (23% among films), against a bar of 11% and 64% for predicting no change", "least_change_taken_as_resolved": "26%"}, "refractive index": {"bar": "missed, with an error in a change of 4.1% among films, against a bar of 3.5% and 19% for predicting no change", "least_change_taken_as_resolved": "7%"}, "dielectric constant κ": {"bar": "missed, with an error in a change of 37% (45% among films), against a bar of 15% and 90% for predicting no change", "least_change_taken_as_resolved": "57%"}, "Tauc gap": {"bar": "missed, with an error in a change of 23%, against a bar of 9% and 39% for predicting no change", "least_change_taken_as_resolved": "26%"}, "mean bond length": {"bar": "missed, with an error in a change of 2.7% among films, against a bar of 2% and 22% for predicting no change", "least_change_taken_as_resolved": "4%"}, "mean coordination number": {"bar": "missed, with an error in a change of 13% (15% among films), against a bar of 10% and 69% for predicting no change", "least_change_taken_as_resolved": "17%"}}}, "atoms_in_the_cell": {"Al": 9, "B": 3, "O": 66, "Si": 17, "Ti": 7}, "density_g_per_cm3": 2.717, "youngs_modulus_gpa": 76.77, "mean_coordination": 4.306, "mean_bond_length_angstrom": 1.734, "formation_energy_ev_per_atom": -3.015, "static_dielectric_constant": 6.873, "refractive_index": 1.679, "tauc_gap_ev": 4.374, "bulk_modulus_gpa": 55.479, "shear_modulus_gpa": 30.24, "electronic_dielectric_constant": 2.749, "hse06_gap_between_levels_at_gamma_ev": 4.157, "failures": [], "structure_from_the_learned_potential": {"cubic_cell_side_angstrom": 10.969, "positions_angstrom": {"Al": [[3.907, 0.212, 9.598], [8.95, 9.703, 6.36], [6.317, 3.543, 2.425], [10.874, 7.812, 10.702], [6.409, 3.761, 8.106], [6.578, 6.444, 10.185], [4.481, 9.317, 6.096], [6.698, 0.984, 8.049], [3.679, 7.796, 10.496]], "B": [[8.895, 7.194, 3.355], [1.379, 9.762, 0.65], [10.938, 1.958, 4.173]], "O": [[1.508, 2.063, 0.922], [6.164, 4.746, 10.112], [5.343, 7.554, 9.679], [3.284, 1.438, 5.987], [3.133, 1.119, 3.003], [4.272, 7.934, 1.138], [6.69, 9.318, 1.239], [7.943, 3.212, 2.089], [5.93, 7.871, 3.186], [7.376, 1.219, 4.587], [1.477, 8.582, 10.933], [7.526, 10.896, 6.811], [9.947, 5.38, 6.67], [5.518, 5.897, 4.835], [0.986, 0.395, 6.638], [1.18, 2.502, 4.544], [9.721, 4.837, 9.913], [5.69, 5.222, 2.501], [8.062, 4.359, 7.873], [8.985, 8.016, 7.007], [7.363, 6.873, 0.685], [2.696, 4.32, 8.223], [1.975, 10.234, 4.352], [7.158, 9.268, 9.24], [7.93, 6.257, 3.589], [10.032, 2.75, 3.587], [3.456, 3.515, 2.912], [9.994, 7.083, 4.166], [3.667, 3.723, 10.604], [1.196, 7.266, 5.738], [5.826, 3.168, 4.125], [10.43, 7.362, 9.037], [9.619, 10.258, 8.078], [5.195, 4.777, 7.52], [2.961, 6.288, 10.037], [10.353, 4.038, 1.39], [4.43, 9.945, 2.753], [10.91, 6.427, 0.711], [10.825, 1.722, 9.718], [2.021, 9.96, 1.81], [5.748, 2.511, 9.249], [9.211, 8.683, 10.889], [0.512, 10.681, 0.147], [5.436, 2.848, 1.062], [10.613, 9.373, 5.638], [1.199, 4.394, 10.439], [8.042, 9.609, 4.832], [9.894, 2.609, 7.006], [5.416, 10.501, 5.213], [8.125, 3.716, 5.337], [8.884, 8.149, 2.399], [10.683, 0.636, 4.375], [7.88, 6.805, 9.024], [3.526, 3.997, 5.579], [3.652, 8.303, 4.97], [3.835, 0.917, 0.238], [3.947, 9.395, 9.689], [3.167, 10.001, 7.0], [6.434, 2.391, 6.803], [5.454, 10.912, 8.732], [8.183, 1.476, 8.886], [5.467, 8.627, 7.33], [9.891, 1.524, 1.237], [2.728, 1.027, 8.623], [2.838, 6.072, 4.013], [3.295, 6.333, 6.67]], "Si": [[2.765, 7.059, 5.328], [5.303, 3.432, 10.522], [2.568, 0.485, 7.125], [2.929, 10.449, 3.032], [6.976, 10.736, 5.221], [6.328, 6.372, 3.52], [9.074, 3.953, 6.625], [10.814, 4.94, 0.168], [0.209, 1.3, 0.275], [9.483, 2.872, 2.07], [6.91, 2.628, 5.213], [3.694, 4.835, 7.041], [7.982, 8.301, 1.053], [0.652, 10.581, 5.23], [5.497, 9.08, 8.856], [2.617, 4.761, 9.79], [5.294, 8.779, 2.015]], "Ti": [[4.187, 4.903, 3.972], [9.802, 1.242, 8.316], [3.265, 2.186, 1.317], [8.784, 8.702, 8.905], [9.332, 5.887, 8.547], [2.939, 2.41, 4.532], [10.419, 7.313, 5.844]]}}, "structure_relaxed_by_dft": {"cubic_cell_side_angstrom": 10.943, "positions_angstrom": {"Al": [[3.901, 0.214, 9.586], [8.911, 9.689, 6.355], [6.273, 3.508, 2.431], [10.888, 7.795, 10.665], [6.4, 3.777, 8.106], [6.572, 6.429, 10.152], [4.463, 9.297, 6.101], [6.669, 1.009, 8.05], [3.628, 7.78, 10.488]], "B": [[8.909, 7.16, 3.34], [1.424, 9.726, 0.645], [10.922, 1.978, 4.173]], "O": [[1.495, 2.045, 0.937], [6.173, 4.719, 10.061], [5.316, 7.524, 9.675], [3.303, 1.418, 5.999], [3.14, 1.122, 3.012], [4.262, 7.918, 1.148], [6.69, 9.299, 1.234], [7.892, 3.134, 2.126], [5.936, 7.847, 3.18], [7.351, 1.22, 4.571], [1.545, 8.539, 10.894], [7.504, 10.889, 6.804], [9.922, 5.391, 6.63], [5.497, 5.868, 4.817], [0.972, 0.403, 6.622], [1.197, 2.491, 4.586], [9.709, 4.856, 9.826], [5.689, 5.202, 2.485], [8.039, 4.369, 7.831], [8.972, 7.997, 7.0], [7.376, 6.852, 0.673], [2.646, 4.288, 8.181], [1.966, 10.21, 4.342], [7.132, 9.267, 9.255], [7.933, 6.233, 3.587], [10.051, 2.79, 3.564], [3.455, 3.515, 2.884], [10.024, 7.039, 4.138], [3.66, 3.712, 10.563], [1.208, 7.309, 5.767], [5.765, 3.146, 4.126], [10.428, 7.374, 9.005], [9.592, 10.246, 8.066], [5.16, 4.763, 7.525], [2.942, 6.264, 9.991], [10.251, 3.997, 1.316], [4.457, 9.941, 2.753], [10.888, 6.408, 0.699], [10.796, 1.72, 9.705], [2.047, 9.932, 1.812], [5.735, 2.487, 9.22], [9.215, 8.668, 10.861], [0.54, 10.631, 0.137], [5.41, 2.834, 1.057], [10.563, 9.367, 5.608], [1.191, 4.359, 10.425], [7.996, 9.574, 4.831], [9.86, 2.607, 6.96], [5.377, 10.501, 5.229], [8.092, 3.724, 5.295], [8.883, 8.133, 2.398], [10.649, 0.654, 4.354], [7.85, 6.826, 8.981], [3.519, 3.987, 5.557], [3.659, 8.292, 4.948], [3.838, 0.912, 0.252], [3.938, 9.376, 9.685], [3.132, 9.955, 6.998], [6.425, 2.403, 6.795], [5.43, 10.886, 8.698], [8.162, 1.49, 8.883], [5.457, 8.594, 7.319], [9.867, 1.462, 1.267], [2.71, 1.023, 8.622], [2.796, 6.059, 4.004], [3.272, 6.314, 6.65]], "Si": [[2.757, 7.056, 5.312], [5.293, 3.414, 10.491], [2.547, 0.473, 7.127], [2.946, 10.419, 3.038], [6.942, 10.717, 5.214], [6.332, 6.346, 3.515], [9.047, 3.958, 6.583], [10.77, 4.922, 0.141], [0.203, 1.274, 0.282], [9.439, 2.831, 2.065], [6.881, 2.628, 5.199], [3.668, 4.813, 7.02], [7.986, 8.286, 1.051], [0.638, 10.569, 5.209], [5.474, 9.046, 8.851], [2.596, 4.734, 9.754], [5.3, 8.76, 2.012]], "Ti": [[4.155, 4.901, 3.946], [9.772, 1.254, 8.292], [3.251, 2.184, 1.324], [8.754, 8.706, 8.905], [9.318, 5.928, 8.48], [2.949, 2.378, 4.546], [10.407, 7.329, 5.816]]}}, "run_times": ["melt and quench on the learned potential PET-MAD-S 1.6 (with VASP's single points, to correct its pressure), 6 runs (99 to 102 atoms): 6,789 to 8,292 s each on 4 vCPUs (AMD EPYC).", "r²SCAN+rVV10 relaxation in VASP, 6 runs (99 to 102 atoms): 540 to 2,110 s each on 16 vCPUs (AMD EPYC).", "r²SCAN response to a field in VASP, 4 runs (99 to 102 atoms): 1,125 to 2,025 s each on 16 vCPUs (AMD EPYC, Intel Xeon).", "r²SCAN response to a field in VASP (again, by damped steps, as the Born charges had missed their sum rule) (99 atoms): 1,658 s on 16 vCPUs (AMD EPYC).", "r²SCAN+rVV10 force constants in VASP, 4 runs (99 to 102 atoms): 572 to 736 s each on 16 vCPUs (AMD EPYC, Intel Xeon).", "r²SCAN+rVV10 elastic constants in VASP, 5 runs (99 to 102 atoms): 858 to 1,078 s each on 16 vCPUs (AMD EPYC, Intel Xeon).", "HSE06 levels in VASP, 4 runs (99 to 102 atoms): 143 to 171 s each on 16 vCPUs (AMD EPYC, Intel Xeon).", "r²SCAN optical spectrum in VASP, 4 runs (99 to 102 atoms): 467 to 675 s each on 16 vCPUs (AMD EPYC, Intel Xeon).", "r²SCAN+rVV10 elastic constants in VASP, with no result: 1,129 s on 16 vCPUs (AMD EPYC)."]}